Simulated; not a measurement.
{"step": "Sc(Me-amd)3* → Sc(CH3NC(CH3)NCH2)(Me-amd)2* + H*", "covered_by": "CH3CH(CH2)CH3*, 5 in the cell, or 2.5 a nm²", "abbreviations": {"CH3CH(CH2)CH3": "isobutyl, C4H9", "Me-amd": "N,N'-dimethylacetamidinate, C4H9N2"}, "face": "Al₃Sc(111)", "about": "Part of a network of reactions for the thermal atomic layer deposition of Al3Sc on itself. The slab was cut from the crystal at rev-vdW-DF2's lattice (a = 4.094 Å), and is 7.3 Å thick, with its lowest 50% of atoms held and Al and Sc outermost. In rev-vdW-DF2 it had the lowest surface energy of 9 endings of 5 low-index faces that aren't polar, each in its smallest cell, at chemical potentials midway between those of the film's equilibria with its two neighbouring solids. In rev-vdW-DF2's tests of this slab with Cl, CO and an adatom, a finer k-mesh than the energies' moved an energy of adsorption by up to 0.03 eV (2.3%), a wider cell (where the site was the same) by 0.04 eV (2.8%), and more held layers by 0.11 eV (7.6%), where the percentages are of those energies' mean size.", "method": "Plane-wave PAW DFT in our DFT code. rev-vdW-DF2 made the structures and vibrations, from starts that learned potentials proposed, and r²SCAN+rVV10, optB88-vdW and RPBE are single points on those structures. optB88-vdW is close kin to rev-vdW-DF2, so their agreement shows little. RPBE has no dispersion, so it binds large fragments too weakly, to the slab and to each other. A star marks what is adsorbed. Energies are electronic, with no zero-point energy unless they say so. PET-MAD ran with D3 dispersion. The slab is Al84Sc28, with its lowest 56 atoms held, in a cell of 2.03 nm² by 27.5 Å, with a dipole correction. Its k-mesh is 2×2 shifted for structures and 2×2 shifted for energies, which are extrapolated from a Gaussian smearing of 0.2 eV. Each energy had a search for lower electronic states. rev-vdW-DF2's also tested for a magnet, and the other methods have spin only where it found one. In a bond or a structure the slab's atoms are marked (s) and the layer's (l), and z is from the slab's highest atom under the layer alone. Atoms count as bonded within 1.22 times the sum of their covalent radii plus 0.1 Å, and hollows of different stacking aren't told apart. Wavenumbers are with the slab held still, so by the reduced mass the stretch of a bond to one of its atoms is too low, by up to about half where that atom is much the lighter. The layer is held still too, so the stretch of a heavy atom's bond to one of its light atoms can be several times too low. The layer's copies are spectators, and whatever the equation names is added to them. Every structure has that same count, which stay whole on the slab but are arranged anew, and its energy is taken against the layer alone, as its own search arranged it, which needn't be the lowest way. What is added can squeeze the spectators into the rest of a small cell, which can cost more than on a wide face at this coverage. Only a metal atom that is added, bare or in a complex, may bond to spectators, and not if one of its ligands is their like. Any other bond to one counts as another species, and so as another step. Whether such a layer would form, or last at a process's temperature, isn't tested here. Each reactant and product is at its lowest found, in a cell of its own with the whole layer. But Sc(Me-amd)3* was sought by landing the free molecule, so a lower form may lie behind a barrier. A path may pass through such a form, and the values still count from the given one.", "the_layer_alone_in_rev-vdW-DF2": {"copies_by_their_bonds": {"C to 1 Al and 1 Sc; H to 1 Sc": 5}}, "search": "The learned potential PET-MAD began 18 scans and 40 guesses with the bonds half made, tried tops in 64 further arrangements of the spectators, and refined the lowest. DFT tried 3 of its lowest paths, and a lower one may exist. Moves between sites, of the spectators too, are taken to be faster than the step.", "known_errors": ["Against 15 barriers of small molecules on Ru, Rh, Ir and NiAl, derived from measurements (three are those of functionals that match molecular beams, one of them RPBE), the mean absolute error was 0.41 eV (46% of the mean size) in rev-vdW-DF2, 0.50 (55%) in r²SCAN+rVV10, 0.35 (39%) in optB88-vdW and 0.16 (18%) in RPBE. On average rev-vdW-DF2 put the 7 from the gas 0.56 eV (77%) too low, the 5 splittings on the surface 0.29 eV (31%) too low and the 3 recombinations 0.28 eV (22%) too high. In rev-vdW-DF2, 29 differences between them of over 0.2 eV (0.87 on average) were 58% off, and 86% had the right sign. So rev-vdW-DF2 missed our pass mark (0.2 eV and 25%, with differences under 50% off and 85% right in sign). RPBE met it. Trends between faces are barely tested. No measured case had a halogen, a precursor or a large ligand, or was on Mo or a silicide.", "In all 26 whole reactions that were checked against tabulated enthalpies (of metal halides, carbonyls and RuO₄), all four methods put the way from the gaseous precursor to the film too far uphill, by a mean 1.6 to 1.9 eV a molecule (47% to 57% of the mean size). Their spread doesn't show this error, and how it's shared among the steps is unknown.", "That check is of clean faces. Among spectators only two values were checked, water's binding among O on Ru and CO's barrier to burning among O on Rh (with 0.44 of a layer, against the measured 0.5), and the mean absolute error was 0.18 eV (20% of the mean size) in rev-vdW-DF2, 0.33 (37%) in r²SCAN+rVV10, 0.18 (21%) in optB88-vdW and 0.27 (30%) in RPBE. These are too few for a pass.", "A lower arrangement may exist. A fragment that is no step's reactant has seldom had such a start.", "Of 161 random states and tops on covered faces, a search twice as long from another seed found one lower by over 0.1 eV for 29 (18%), by 1.12 eV at most, and only a higher one for 25. It found one for 1 of the 2 that had none.", "In 14 random cases with no spin in the narrower cells, VASP's r²SCAN+rVV10 gave the saddles' heights over their two ends within 0.008 eV of this program's on average (1.0% of their mean size), and 0.04 eV at worst."], "outcome": "The top is a saddle that was converged on DFT's forces, with a negative curvature along its mode. DFT relaxations from its two sides gave the structures before and after it. Those could stop at 0.05 eV/Å, so either may be a shelf and no true minimum.", "top_above_the_reactants_eV": {"covered": {"rev-vdW-DF2": 0.95, "r²SCAN+rVV10": 1.08, "optB88-vdW": 1.0, "RPBE": 1.02, "range": "0.13 eV, 13% of their mean size (0.13 eV without RPBE)"}, "clean": {"rev-vdW-DF2": 0.92, "r²SCAN+rVV10": 1.01, "optB88-vdW": 0.97, "RPBE": 1.17}}, "top_above_the_free_molecule_eV": {"covered": {"rev-vdW-DF2": -0.91, "r²SCAN+rVV10": -0.99, "optB88-vdW": -1.29, "RPBE": 3.59, "range": "4.88 eV, 288% of their mean size (0.38 eV without RPBE)", "signs": "differ, but only by RPBE's"}, "clean": {"rev-vdW-DF2": -1.69, "r²SCAN+rVV10": -1.71, "optB88-vdW": -1.81, "RPBE": 1.41}}, "rise_of_the_top_from_the_clean_face_eV": {"rev-vdW-DF2": 0.78, "r²SCAN+rVV10": 0.73, "optB88-vdW": 0.52, "RPBE": 2.18, "range": "1.66 eV, 158% of their mean size (0.26 eV without RPBE)", "signs": "agree"}, "entrance": "PET-MAD pressed the molecule through the layer onto the slab and lifted it off in several ways, and DFT relaxed only the highest point of the lowest one or two, with the height of its centre held and springs that keep its bonds from stretching far, which can raise it. A point whose layer then moved by over 0.8 Å is passed over, so the easiest way in may be lower. It lay 6.6 Å from the slab, and at -0.21 eV against the free molecule in rev-vdW-DF2. So no clear barrier over the gas was seen, but the potential may hide one further in. The layer moved by up to 0.5 Å in that relaxation, so a point further in may lie higher.", "rates": {"about": "By transition-state theory, at kT/h over the highest in free energy of the top and the two sides, with no tunnelling, diffusion or count of equivalent paths. Where two fragments meet, a constant is per site, and is to be multiplied by both coverages. The adsorbate's atoms vibrate harmonically on a rigid slab, with imaginary modes and those under 50 cm⁻¹ raised to that, which understates the entropy of what is loosely bound. They leave out the layer's own vibrations and the entropy of its arrangements. The products apart have no energy here, so no rise to them is counted.", "°C": [200, 300, 400], "forward": {"rev-vdW-DF2_zero_point_change_to_the_top_eV": -0.24, "rev-vdW-DF2_prefactor_over_the_top_at_300_°C_per_s": "1.0e+13", "log10_rate_constant_per_s": {"rev-vdW-DF2": [5.3, 6.7, 7.7], "r²SCAN+rVV10": [3.9, 5.6, 6.8], "optB88-vdW": [4.8, 6.3, 7.4], "RPBE": [4.6, 6.1, 7.2], "range": [1.4, 1.1, 0.9], "range_without_RPBE": [1.4, 1.1, 0.9]}}, "from_the_gas": {"about": "Of an ideal gas that is trapped at every collision, and then either leaves or takes this step, on 15 sites a nm². It assumes a free way to where the path begins, which may be a ready hole in the layer, so the real chance may be orders of magnitude lower.", "collisions_per_site_and_s_at_10_Pa": [4700.0, 4200.0, 3900.0], "log10_chance_per_collision_if_the_way_in_is_free": {"rev-vdW-DF2": [-0.6, -2.2, -3.4], "r²SCAN+rVV10": [-0.2, -1.6, -2.9], "optB88-vdW": [0.0, 0.0, -0.7], "RPBE": [-48.3, -41.8, -37.1], "range": [48.3, 41.8, 36.4], "range_without_RPBE": [0.6, 2.2, 2.7]}}}, "in_rev-vdW-DF2": {"apart": {"Sc(Me-amd)3*": "Sc to 3 Al and 1 Sc; N to 1 Sc (×2); N to 1 Al"}, "along_the_path": {"before": {"eV_against_the_top_on_the_structures_mesh": -0.95, "parting_C32–H35_Å": 1.1, "bonded": "Sc to 3 Al and 1 Sc; N to 1 Sc (×2); N to 1 Al"}, "top": {"eV_against_the_top_on_the_structures_mesh": 0.0, "parting_C32–H35_Å": 1.7, "bonded": "Sc to 2 Al; N to 1 Sc (×2); C to 1 Sc; H to 1 Al and 1 Sc; N to 1 Al"}, "after": {"eV_against_the_top_on_the_structures_mesh": -0.35, "parting_C32–H35_Å": 2.62, "bonded": "Sc to 2 Al; N to 1 Sc (×2); C to 1 Sc; H to 2 Al and 1 Sc; N to 1 Al"}}, "at_the_top": {"bonds_to_the_slab_Å": {"Sc1–Al(s)": [2.94, 3.26], "N27–Sc(s)": [2.26], "C32–Sc(s)": [2.53], "H35–Al(s)": [1.9], "H35–Sc(s)": [1.99], "N36–Sc(s)": [2.31], "N42–Al(s)": [1.99]}, "own_bonds_Å": {"Sc1–N6": 2.23, "C2–N6": 1.44, "Sc1–C7": 2.64, "N6–C7": 1.33, "C7–C8": 1.51, "Sc1–N12": 2.19, "C7–N12": 1.34, "N12–C13": 1.44, "Sc1–N21": 2.18, "C17–N21": 1.45, "Sc1–C22": 2.71, "N21–C22": 1.32, "C22–C23": 1.51, "Sc1–N27": 2.66, "C22–N27": 1.36, "N27–C28": 1.47, "Sc1–N36": 2.4, "C32–N36": 1.36, "N36–C37": 1.37, "C37–C38": 1.51, "Sc1–N42": 2.32, "C37–N42": 1.42, "N42–C43": 1.46}, "bader_charge_e": -1.35, "bader_charges_e": {"Sc1": 1.84, "C2": 0.37, "N6": -1.19, "C7": 1.0, "C8": 0.0, "N12": -1.21, "C13": 0.36, "C17": 0.35, "N21": -1.21, "C22": 0.99, "C23": 0.0, "N27": -1.22, "C28": 0.29, "C32": 0.31, "N36": -1.27, "C37": 0.61, "C38": 0.01, "N42": -1.37, "C43": 0.32}, "work_function_eV": {"the_layer_alone": 3.83, "with_it": 3.05}, "wavenumbers_cm-1": "763i 48 57 58 60 78 85 89 92 97 112 112 123 131 141 147 152 166 167 182 190 200 209 216 223 226 236 252 256 283 292 298 300 303 308 320 329 342 372 384 403 415 459 502 515 518 537 544 549 563 569 598 735 762 787 793 932 942 947 975 998 1003 1003 1021 1054 1054 1068 1076 1078 1087 1088 1101 1108 1113 1135 1137 1140 1141 1196 1212 1249 1292 1326 1337 1340 1354 1354 1375 1380 1387 1392 1395 1408 1409 1410 1415 1419 1424 1424 1428 1431 1437 1439 1442 1444 1450 1452 1455 1461 1466 1514 1531 2859 2862 2878 2884 2894 2895 2902 2918 2939 2942 2947 2952 2957 2963 2981 2989 2990 2991 2996 3001 3022 3041 3046 3056 3076 3140", "to_the_nearest_spectators_Å": ["H34–H(l) 1.90", "H15–H(l) 2.11", "H24–H(l) 2.12"], "structure_Å": "Sc1 0.00 0.00 2.41; C2 0.77 1.57 5.46; H3 1.32 0.98 6.22; H4 0.11 2.28 6.00; H5 1.51 2.17 4.91; N6 0.05 0.74 4.51; C7 -0.93 -0.08 4.88; C8 -1.49 -0.18 6.27; H9 -0.95 0.45 6.98; H10 -1.46 -1.22 6.62; H11 -2.55 0.12 6.27; N12 -1.41 -0.82 3.87; C13 -2.54 -1.70 4.06; H14 -2.34 -2.51 4.79; H15 -3.44 -1.16 4.42; H16 -2.80 -2.17 3.10; C17 3.08 -0.37 3.49; H18 3.03 -0.53 4.58; H19 4.03 -0.79 3.11; H20 3.11 0.71 3.32; N21 1.94 -0.91 2.77; C22 1.54 -2.16 2.97; C23 2.11 -3.04 4.05; H24 3.02 -2.63 4.49; H25 2.35 -4.04 3.64; H26 1.37 -3.19 4.85; N27 0.52 -2.60 2.21; C28 -0.23 -3.72 2.78; H29 -0.62 -3.49 3.79; H30 -1.09 -3.94 2.14; H31 0.37 -4.65 2.85; C32 1.98 2.98 2.26; H33 1.94 3.88 2.89; H34 2.92 2.44 2.29; H35 2.02 4.09 0.97; N36 0.87 2.22 2.09; C37 -0.37 2.80 2.11; C38 -0.64 4.02 2.95; H39 -0.56 3.76 4.03; H40 -1.64 4.43 2.76; H41 0.09 4.82 2.74; N42 -1.38 1.81 1.94; C43 -2.58 1.95 2.76; H44 -3.19 1.05 2.62; H45 -3.20 2.82 2.48; H46 -2.33 2.02 3.83; Al(s) 0.80 -0.21 -0.42; Al(s) -1.52 1.56 -0.03; Sc(s) 0.25 -2.98 0.00; Sc(s) 1.31 2.60 -0.14; Al(s) 1.77 5.38 -0.39; H(l) 4.69 1.74 2.37; H(l) -4.77 0.46 4.28; H(l) 4.96 -3.20 3.87"}}, "notes": ["In RPBE the reactant lies above the free molecule at this structure, so barriers and rates from that state mean little there."], "run_times": ["a search for a fragment's layers with the learned potential PET-MAD (268 atoms): 8,080 s on 16 vCPUs (Intel Xeon).", "anneals by molecular dynamics, and relaxations with a learned potential, and not DFT (177 atoms): 40 s on one shared H100.", "relaxations with a learned potential, and not DFT (177 atoms): 1 s on one shared H100.", "rev-vdW-DF2 relaxation of a slab in our DFT code, 4 runs (177 atoms): 186 to 305 s each on 16 vCPUs (AMD EPYC, Intel Xeon).", "rev-vdW-DF2 single point on a slab in our DFT code, with a search for lower electronic states, 4 runs (177 to 223 atoms): 93 to 201 s each on 16 vCPUs (AMD EPYC, Intel Xeon).", "a search for a fragment's poses with the learned potential PET-MAD (158 atoms): 4,463 s on 16 vCPUs (AMD EPYC).", "a search for a step's saddles with the learned potential PET-MAD, 2 runs (158 to 223 atoms): 2,796 to 4,975 s each on 16 vCPUs (AMD EPYC, Intel Xeon).", "a search for a fragment's poses among spectators with the learned potential PET-MAD (223 atoms): 4,451 s on 16 vCPUs (Intel Xeon).", "rev-vdW-DF2 search for a saddle and its ends in our DFT code, with the learned potential PET-MAD choosing the steps (223 atoms): 3,985 s on 16 vCPUs (Intel Xeon).", "r²SCAN+rVV10 single point on a slab in our DFT code, with a search for lower electronic states, 2 runs (177 to 223 atoms): 128 to 184 s each on 16 vCPUs (AMD EPYC).", "optB88-vdW single point on a slab in our DFT code, with a search for lower electronic states, 2 runs (177 to 223 atoms): 50 to 68 s each on 16 vCPUs (AMD EPYC, Intel Xeon).", "RPBE single point on a slab in our DFT code, with a search for lower electronic states, 2 runs (177 to 223 atoms): 38 to 74 s each on 16 vCPUs (AMD EPYC, Intel Xeon).", "rev-vdW-DF2 force constants of an adsorbate by finite differences in our DFT code, 8 runs (223 atoms): 990 to 3,536 s each on 16 vCPUs (AMD EPYC, Intel Xeon)."]}